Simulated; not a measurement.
{"formula": "Ni2TiGa", "space_group": "Fm-3m", "property": "surface energy and work function", "of": {"face": "(1 0 0)", "terminations": ["TiGa, with 2 Ni at 1.46 Å beneath it as cut", "2 Ni, with TiGa at 1.46 Å beneath it as cut"]}, "method": {"name": "r²SCAN on a slab", "program": "dft", "known_error": "In our r²SCAN tests, work functions were 0.2 eV too low on average and up to 0.7 (37 faces of 16 crystals), and five elements' mean surface energies within 21% of measurement; compounds' are untested."}, "notes": ["The slab has no spin, so any moment that Ni would take up at the face is left out.", "The surface stress is rough: in our test on one face of a metal, it went from 0.8 to 1.9 N/m with the mesh and the thickness.", "The cut breaks 23.5 Ni–Ga (2.53 Å), 23.5 Ni–Ti (2.53 Å), 11.8 Ni–Ni (2.92 Å) and 11.8 Ti–Ga (2.92 Å) bonds per nm², for the two new faces together.", "The slab's two sides differ, so its energy and stress are their means, and any pair of numbers is in the order of the terminations.", "The slab is bare and stoichiometric. A learned potential (PET-OMat) chose its cut and starting positions, from which r²SCAN relaxed it, with its middle held. A reconstruction may have been missed, and no other thickness was tried."], "values": {"mean_surface_energy_J_per_m2": 2.35, "work_function_eV": [4.01, 4.61], "mean_tensile_surface_stress_averaged_over_directions_N_per_m": 3.5, "outer_atoms_move_out_from_slab_middle_A": [{"Ti": -0.01, "Ga": -0.01}, {"Ni": -0.11}]}, "structure": {"cell": {"a": 5.833}, "sites": [["Ni", "8c", 0.25, 0.25, 0.25], ["Ti", "4a", 0, 0, 0], ["Ga", "4b", 0.5, 0.5, 0.5]], "relaxed_in": "r²SCAN", "starting_structure": "a measured one from the Crystallography Open Database", "slab": {"atoms": 20, "thickness_A": 14.6, "surface_cell": {"a": 4.12, "b": 4.12, "gamma": 90.0}}}, "ground_state": {"method": "r²SCAN", "program": "dft", "energy_above_hull_meV_per_atom": 0, "magnetic_order": "none"}, "notes_on_the_results": {"notes": ["Another cut of this face gives 2.46 J/m²."]}, "run_times": {"this_property": ["The learned potential PET-OMat, first guess at the structure, which DFT may not use (4 atoms): 7 s on 4 vCPUs (Intel Xeon).", "The learned potential PET-OMat, screening and relaxations of candidate slabs, 3 runs (at most 112 atoms): from 31 s (1 face) to 78 s (7 faces) on 16 vCPUs (AMD EPYC), summing to 2.4 min.", "r²SCAN relaxation in a fixed cell, 6 runs (cell with vacuum): from 19 s (20 atoms, 81 k-points, 4 steps) to 1.8 min (40 atoms, 54 k-points, 5 steps) on 16 vCPUs, summing to 4.6 min.", "r²SCAN single point, 4 runs: from 27 s (4 atoms, 3,920 k-points) to 2.6 min (28 atoms, 140 k-points, cell with vacuum) on 4 vCPUs, summing to 4.9 min.", "r²SCAN single point, 7 runs: from 21 s (20 atoms, 196 k-points, cell with vacuum) to 3.2 min (40 atoms, 112 k-points, cell with vacuum) on 16 vCPUs (AMD EPYC), summing to 7.4 min.", "Together these used 4.2 vCPU-hours.", "These runs were for 6 cuts of its faces together."]}}